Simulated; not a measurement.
{"formula": "GaTa4Se8", "space_group": "F-43m", "property": "optical response and colour of a metal", "method": {"name": "r²SCAN", "program": "dft", "known_error": "In our tests on 21 metals, its reflectance near 633 nm missed the measured one by 4 percentage points in the median, but by 19 to 28 in copper, TiN and AuAl₂, and in an earlier test by 38 in VN."}, "notes": ["The spectrum is that of independent particles, without local fields or spin–orbit coupling. The free electrons' damping isn't calculated, but taken as 0.1 eV. The transitions between bands are smeared by 0.1 eV, and their lifetimes, which would smooth peaks and dips, are left out.", "A reflectance is a flat surface's at normal incidence, and the colour is that of its mirror reflection in daylight. They and ε are means over polarisations. The film is free-standing and has that mean ε, and the sunlight is AM1.5G. The sphere is far smaller than the wavelength, and a value for a range is a mean over photon energy. The dip is the lowest clear local minimum from 390 to 750 nm, and its place is only rough.", "The lowest plasmon is taken as the first energy at which ε₁ rises through zero with an ε₂ under 2, or under 5 if that zero is sharp. The strongest peak of energy loss can lie far higher. Over 8 eV ε₁ often grazes zero, so the plasmon can be many eV wide, and another zero could have counted. Its energy hasn't been tested against measurement."], "caution": "Some of these results are doubtful; see the notes after them.", "values": {"unscreened_plasma_energy_of_free_electrons_eV": 1.29, "lowest_plasmon_eV": 20.64, "interband_onset_eV": null, "reflectance_percent": {"450 nm": 33, "550 nm": 34, "633 nm": 36, "650 nm": 38}, "permittivity_at_633_nm": {"ε1": 11, "ε2": 9.1}, "dip_in_reflectance": {"wavelength_nm": 480, "reflectance_percent": 29}, "interband_ε2": {"0.5 eV": 3.1, "0.75 eV": 0.49, "1 eV": 11, "1.25 eV": 3.1, "1.5 eV": 0.89, "2 eV": 8.6, "3 eV": 9.1, "5 eV": 9.5}, "colour_CIELAB": {"L*": 65, "a*": 3, "b*": 2, "C*": 3}, "sunlight_absorbed_by_an_opaque_piece_percent": 67, "daylight_through_a_10_nm_film_percent": 44, "absorption_of_a_small_sphere_in_water_um2_per_um3": {"400 to 700 nm": 8.3, "700 to 1350 nm": 2.8}, "mean_interband_ε2_from_800_to_2500_nm": 3.8}, "structure": {"cell": {"a": 10.442}, "sites": [["Ga", "4a", 0, 0, 0], ["Ta", "16e", 0.3979, 0.3979, 0.3979], ["Se", "16e", 0.1348, 0.1348, 0.1348], ["Se", "16e", 0.6352, 0.6352, 0.6352]], "relaxed_in": "r²SCAN", "starting_structure": "a measured one from the Crystallography Open Database"}, "measured": ["The measured band gap is 0.12 eV, at 300 K, from the optical conductivity, taken here to be of the form with space group F-43m (quoted by Reschke et al., arXiv:1912.11079, 2019).", "A measured gap includes the effects of vibrations and of spin–orbit coupling, which usually narrow it, and an optical one is lower again by the exciton's binding. Where the gap is indirect, a value that isn't said to be direct or indirect may be the lowest direct gap."], "ground_state": {"method": "r²SCAN", "program": "dft", "energy_above_hull_meV_per_atom": 2, "magnetic_order": "none"}, "notes_on_the_results": {"notes": ["A gap has been measured in this crystal, though the bands that are used here have none. So it may really be no metal, and the results hold only for the calculated state.", "The mean ε₁ first rises through zero at 0.50 eV, but with an ε₂ of 4.5 that is too damped to count as a plasmon. With such a loss a zero counts only if its width is under a fifth of its energy, and this one's width is 0.15 eV, which depends on the assumed damping. The lowest zero that is sharp, or has little loss, is the plasmon at 20.64 eV.", "Up to 8 eV, the mean ε₂ of the transitions between bands has 6 peaks, of which the lowest in energy and the most prominent are 14 at 1.1 eV, 9.1 at 2.0 eV, 11 at 4.6 eV and 17 at 6.2 eV. It is already over 1 at 0.3 eV, the lowest energy that is looked at, so no onset is given. But it falls under 1 higher up. Counting only energies below 5 eV, it stays there longest from 0.62 eV, and that stretch ends at 0.81 eV. A clear window, in which it stays under 1 just above the plasmon, is looked for only where the plasmon lies under 5 eV.", "Between 0.5 and 5 eV, a small sphere of it in water absorbs with its most prominent peak at 1.20 eV, where its cross-section for each volume is 9.4 μm² per μm³ and ε is 3.3 + 6.0i. By 5 eV that cross-section has risen further, to 33. The sphere's plasmon needs ε₁ near −3.5 and a small ε₂.", "The remaining notes are on the crystal's structure and ground state.", "The ground state's Fermi level lies about 0.3 eV above a gap of about 0.4 eV, with 1 electron between them for every 13 atoms."]}, "run_times": {"this_property": ["r²SCAN single point with independent-particle optics (13 atoms, 6×6×6 k-mesh, 101 empty bands): 16 min on 4 vCPUs (AMD EPYC)."]}}